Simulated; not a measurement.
{"formula": "Y4Ru2CuZn", "space_group": "R-3m", "property": "electric field gradients and quadrupole couplings", "method": {"name": "r²SCAN", "program": "dft", "known_error": "In our tests on 74 crystals, 83 quadrupole couplings of various elements lay typically 10% from the measured ones, and within 25% four times in five, though small ones can be far off."}, "notes": ["The gradients are for atoms at rest. Vzz is the tensor's principal value of largest size. A coupling is the size of eQVzz/h, for the isotope's tabulated quadrupole moment Q (Stone, IAEA, INDC(NDS)-0833, 2021). A site's number counts its element's sites in the structure's order."], "caution": "Some of these results are doubtful; see the notes after them.", "values": {"sites": {"Y1": {"Vzz_1e21_V_per_m2": -0.32, "asymmetry": 0.0}, "Y2": {"Vzz_1e21_V_per_m2": 0.27, "asymmetry": 0.0}, "Ru": {"Vzz_1e21_V_per_m2": null}, "Cu": {"Vzz_1e21_V_per_m2": 0.18, "asymmetry": 0.0, "Vzz_axis": "along c (towards a neighbouring Y)", "isotope": "63Cu", "quadrupole_coupling_size_MHz": 0.943, "highest_NQR_line_MHz": 0.472}, "Zn": {"Vzz_1e21_V_per_m2": -0.2, "asymmetry": 0.0, "isotope": "67Zn", "quadrupole_coupling_size_MHz": 0.604, "highest_NQR_line_MHz": 0.181}}}, "structure": {"cell": {"a": 4.872, "c": 23.876}, "sites": [["Y", "6c", 0, 0, 0.1235], ["Y", "6c", 0, 0, 0.3736], ["Ru", "6c", 0, 0, 0.2493], ["Cu", "3a", 0, 0, 0], ["Zn", "3b", 0, 0, 0.5]], "relaxed_in": "r²SCAN", "starting_structure": "a calculated one from the Alexandria database"}, "ground_state": {"method": "r²SCAN", "program": "dft", "energy_above_hull_meV_per_atom": 21, "magnetic_order": "none"}, "notes_on_the_results": {"notes": ["In 10²¹ V/m², Vzz comes out as −0.12 (asymmetry 0.00) at Ru. That isn't given as a value, since it changes much with the k-points.", "By Löwdin's projections, Cu's d orbitals hold 9.71 electrons, and dxy + dx²−y² − (dxz + dyz)/2 − dz² is 0.00, with z along the axis of Vzz. These counts move charge from anions to cations, so they compare only between sites with like neighbours, and to about 0.03 electron. A positive imbalance makes Vzz more positive, but uneven p orbitals, which aren't counted, often outweigh it.", "At Y1, Y2 and Zn, a coarser mesh of k-points may change the gradient by up to a quarter, or by 0.04 × 10²¹ V/m² where it is small."]}, "run_times": {"this_property": ["r²SCAN single point with electric field gradients, 2 runs (8 atoms): 10 s (1,323 k-points) and 16 s (2,916 k-points) on 16 vCPUs (AMD EPYC).", "r²SCAN single point (8 atoms, 500 k-points): 19 s on 4 vCPUs (AMD EPYC).", "Together these used 8.2 vCPU-minutes."]}}